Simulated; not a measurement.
{"material": "amorphous SiO₂/largely crystalline HfO₂ with an oxide layer of 50% Sc and 50% Te", "family": "dipole layers between amorphous silica and largely crystalline hafnia", "design": {"dopant": "Sc", "codopant": "Te", "share": 50}, "added_cations_1e14_per_cm2": {"Sc": 3.63, "Te": 3.63}, "method": "Learned potentials made this structure. NEP89 quenched the two films, and PET-MAD relaxed them, and then, with every mass set to 25 u, melted the middle of the stack at 5000 K, held it at 3200 K for 4.5 ps, cooled it to 1400 K in 9 ps and then to 100 K, and relaxed it. r²SCAN at 500 eV (PAW, Γ point, dipole correction) then relaxed it for up to 12 steps, towards 0.12 eV/Å. Atoms tagged 0 stayed where the potentials put them, and those tagged 2 moved as one body. The undoped stacks' and crystalline oxides' values were calculated beforehand in the DFT code, with the same PAW files. A threshold shift is the vacuum step of a blank, which is the same stack with a layer of HfO₂, less this stack's.", "check_against_measurements": "This method missed its check: for six elements, differences between mean shifts were 0.32 V off, where 0.25 was allowed and predicting no change gives 0.44. That supports a large change's direction, and not its size. The other quantities are unchecked. Measured with Sc alone, in other stacks: −0.05 V for a whole film of its oxide, with fixed charge taken out (Adachi et al., ECS Transactions 11(4), 157, 2007). No measured shift was compared for Te.", "limits": "There is no silicon channel, gate metal or fixed charge, and the layer was put at the interface by hand. The potentials have no explicit long-range electrostatics. PET-MAD's energies favour large dipoles more than r²SCAN's do, so it probably exaggerates differences between layers. The slab's free faces can set its gap. The melt's height is fixed by an assumed volume for each oxide, which the added thickness mostly repeats.", "note": "This is one small glass. Its step scatters from glass to glass by 0.6 to 1.2 V, depending on the layer, so only the mean of many is a prediction. A state's shares are as the DFT code divides it among the atoms, and another division would give other shares.", "zero_of_the_shifts": "The blank only adds HfO₂ to HfO₂, which should shift nothing, yet its vacuum step lies 0.26 ± 0.05 V from that of the stack with no layer, for an unknown cause. So the zero of these shifts is unsure by about that much, and those from the blank were mostly more negative than the measured ones.", "threshold_shift_of_all_cells_V": {"mean": -0.511, "standard_error": 0.065, "cells": 126, "mean_from_the_stack_with_no_layer": -0.248}, "r2SCAN": {"vacuum_step_hafnia_less_silica_eV": 1.15, "slab_gap_eV": 2.431, "highest_filled_state_shares": {"Si": 0.0, "O": 0.75, "Hf": 0.04, "Sc": 0.01, "Te": 0.2}, "lowest_empty_state_shares": {"Si": 0.04, "O": 0.44, "Hf": 0.01, "Sc": 0.04, "Te": 0.47}, "threshold_shift_V": -2.678, "largest_force_left_eV_per_angstrom": 0.109, "dopants": {"Sc": {"effective_coordination_number": 4.97, "oxygen_bond_angstrom": 2.067, "share_of_its_oxygens_on_Si": 0.07, "share_of_its_oxygens_on_Hf": 0.8}, "Te": {"effective_coordination_number": 3.42, "oxygen_bond_angstrom": 1.913, "share_of_its_oxygens_on_Si": 0.07, "share_of_its_oxygens_on_Hf": 0.8}}, "Si_O_Si_bridges": 47, "oxygens_on_one_Si": 2, "O_O_bonds": 0}, "structure_from_the_learned_potentials": {"cell_angstrom": [10.5, 10.5, 29.0], "elements": "Si O O O O O O O O O Si O Si O O Si Si Si O O O O Si O O O O O Si O O Si O O O Si Si O O O O O O O O Si O Si O O Si Si Si O Si Si Si Si O O Si O O Si O O O Si O O Si O O O Hf Hf Hf O O Hf Hf O O O O Hf O O O Hf O O Hf O O O Hf O O Hf Hf Hf O Hf O O O O Hf O Hf O O O Hf Hf O O O O Hf O Hf O Hf O O O O Hf O O O O O O O Hf O O O O Hf Hf Sc O O O Te Te O O O O O Sc O O Te O O Te Sc O O Sc", "tags": "1011111110001011000010010010010011111100010010001011111110001100110001112112111111112222111212121212212112212222211121222121221212221121112112221111111111111111111111", "positions_angstrom": [[6.681, 4.264, 11.507], [1.604, 3.578, 8.421], [8.92, 1.548, 9.596], [0.322, 4.969, 10.25], [7.368, 5.679, 11.898], [8.043, 9.594, 9.492], [7.313, 0.526, 11.511], [5.892, 4.554, 10.085], [5.437, 9.569, 10.398], [5.848, 6.997, 8.784], [1.526, 3.075, 6.888], [8.261, 9.441, 5.157], [8.446, 1.661, 11.15], [1.726, 1.472, 6.823], [9.706, 6.87, 11.668], [0.476, 6.526, 10.73], [8.939, 3.014, 5.803], [4.393, 4.19, 6.83], [9.164, 0.213, 7.28], [5.529, 4.785, 5.772], [3.581, 0.928, 10.249], [5.599, 0.946, 5.986], [9.341, 0.075, 5.662], [10.325, 9.243, 12.613], [7.541, 5.536, 7.341], [2.897, 3.779, 6.225], [0.623, 3.883, 15.088], [0.413, 10.182, 5.401], [8.28, 0.438, 8.601], [1.785, 6.638, 11.698], [4.138, 5.215, 8.063], [7.196, 8.347, 5.789], [2.848, 4.497, 10.519], [7.401, 8.289, 11.603], [0.524, 10.052, 10.175], [0.34, 0.001, 11.732], [1.38, 9.007, 9.221], [3.939, 3.372, 14.825], [1.435, 9.415, 7.641], [3.192, 10.084, 5.752], [8.231, 4.339, 5.1], [9.776, 1.231, 12.015], [5.116, 2.912, 7.526], [6.744, 0.899, 8.315], [8.297, 6.716, 9.597], [7.1, 5.345, 5.782], [7.702, 2.66, 6.827], [7.386, 6.855, 8.285], [2.913, 8.986, 9.752], [7.171, 6.848, 5.102], [1.477, 3.865, 9.962], [4.985, 5.746, 9.373], [2.649, 1.606, 11.397], [7.854, 3.134, 11.387], [4.135, 10.037, 9.563], [8.155, 6.896, 11.209], [7.007, 9.612, 10.743], [1.708, 10.411, 6.384], [7.702, 8.119, 7.319], [9.097, 1.572, 5.011], [4.203, 3.695, 13.282], [6.144, 8.074, 15.113], [4.488, 10.1, 7.981], [6.295, 1.896, 7.124], [0.71, 7.541, 9.472], [1.789, 0.519, 12.298], [5.653, 8.899, 5.807], [4.717, 10.113, 6.372], [10.487, 3.394, 6.314], [1.412, 2.449, 10.737], [3.124, 5.754, 11.506], [4.241, 6.508, 10.62], [4.766, 5.959, 23.988], [9.011, 5.704, 19.802], [2.713, 7.77, 19.805], [6.205, 9.462, 22.462], [7.787, 0.694, 19.924], [6.389, 4.187, 18.472], [2.105, 1.944, 15.935], [5.19, 2.514, 18.67], [0.01, 6.164, 18.516], [8.732, 8.17, 14.783], [6.419, 2.469, 20.39], [1.066, 4.245, 18.124], [2.324, 5.961, 23.937], [0.954, 2.461, 22.456], [10.016, 9.461, 23.988], [5.09, 0.712, 22.17], [6.457, 6.033, 20.327], [4.096, 1.525, 15.934], [3.79, 4.16, 18.071], [10.339, 7.711, 22.174], [7.754, 1.691, 16.813], [5.091, 7.71, 22.175], [3.675, 9.498, 19.852], [10.34, 4.212, 22.172], [7.563, 6.798, 16.095], [2.324, 2.461, 23.93], [3.846, 1.137, 17.876], [8.87, 4.21, 23.565], [6.207, 2.461, 22.467], [7.845, 4.099, 19.88], [10.016, 5.96, 23.988], [7.732, 7.718, 19.855], [6.651, 9.391, 20.309], [5.09, 4.21, 22.174], [2.366, 0.709, 21.975], [9.092, 0.794, 18.125], [0.955, 5.962, 22.462], [2.324, 9.465, 23.935], [3.618, 4.208, 23.563], [7.575, 2.464, 23.944], [7.618, 4.206, 21.981], [3.49, 2.486, 12.43], [2.499, 4.229, 19.813], [5.241, 5.842, 18.576], [7.618, 0.716, 21.981], [9.167, 9.703, 20.12], [7.617, 7.711, 21.98], [4.765, 9.46, 23.986], [3.618, 0.709, 23.56], [8.98, 2.452, 20.175], [6.204, 5.96, 22.464], [3.995, 7.497, 17.983], [3.619, 7.709, 23.564], [7.575, 9.464, 23.935], [3.768, 5.951, 19.993], [2.368, 4.212, 21.976], [4.75, 10.492, 14.811], [8.869, 7.71, 23.564], [10.018, 2.459, 23.985], [10.339, 0.71, 22.17], [9.326, 7.854, 18.611], [0.232, 10.277, 15.124], [4.765, 2.458, 23.989], [1.193, 9.355, 20.272], [2.511, 6.014, 15.954], [2.722, 0.713, 19.812], [7.575, 5.962, 23.937], [7.671, 5.134, 15.189], [6.882, 7.105, 18.048], [2.367, 7.71, 21.98], [0.955, 9.461, 22.46], [8.87, 0.71, 23.565], [9.281, 4.275, 15.892], [8.782, 3.408, 17.725], [1.166, 0.806, 18.551], [5.319, 6.017, 16.335], [10.466, 9.564, 18.673], [6.477, 9.76, 14.389], [1.216, 2.628, 20.333], [9.495, 6.11, 16.728], [5.718, 3.755, 12.694], [1.379, 7.639, 18.284], [7.398, 10.449, 15.829], [0.451, 1.864, 14.839], [9.084, 2.215, 15.352], [5.821, 2.376, 16.475], [0.02, 8.581, 14.433], [3.743, 2.488, 20.098], [6.578, 1.011, 18.387], [3.901, 7.254, 16.09], [10.404, 2.414, 18.767], [1.219, 5.904, 20.282], [3.575, 5.173, 12.933], [2.229, 4.073, 16.296]]}, "structure_after_r2SCAN": {"cell_angstrom": [10.5, 10.5, 29.0], "elements": "Si O O O O O O O O O Si O Si O O Si Si Si O O O O Si O O O O O Si O O Si O O O Si Si O O O O O O O O Si O Si O O Si Si Si O Si Si Si Si O O Si O O Si O O O Si O O Si O O O Hf Hf Hf O O Hf Hf O O O O Hf O O O Hf O O Hf O O O Hf O O Hf Hf Hf O Hf O O O O Hf O Hf O O O Hf Hf O O O O Hf O Hf O Hf O O O O Hf O O O O O O O Hf O O O O Hf Hf Sc O O O Te Te O O O O O Sc O O Te O O Te Sc O O Sc", "tags": "1011111110001011000010010010010011111100010010001011111110001100110001112112111111112222111212121212212112212222211121222121221212221121112112221111111111111111111111", "positions_angstrom": [[6.755, 4.265, 11.443], [1.604, 3.578, 8.421], [8.951, 1.561, 9.545], [0.354, 4.984, 10.244], [7.38, 5.697, 11.852], [8.059, 9.592, 9.475], [7.336, 0.572, 11.445], [5.94, 4.55, 10.028], [5.466, 9.569, 10.392], [5.848, 6.997, 8.784], [1.526, 3.075, 6.888], [8.261, 9.441, 5.157], [8.508, 1.676, 11.11], [1.726, 1.472, 6.823], [9.732, 6.869, 11.653], [0.517, 6.534, 10.742], [8.939, 3.014, 5.803], [4.393, 4.19, 6.83], [9.164, 0.213, 7.28], [5.529, 4.785, 5.772], [3.639, 0.965, 10.226], [5.599, 0.946, 5.986], [9.341, 0.075, 5.662], [10.488, 9.201, 12.562], [7.541, 5.536, 7.341], [2.897, 3.779, 6.225], [1.012, 3.916, 15.004], [0.413, 10.182, 5.401], [8.28, 0.438, 8.601], [1.826, 6.627, 11.71], [4.138, 5.215, 8.063], [7.196, 8.347, 5.789], [2.882, 4.51, 10.499], [7.444, 8.31, 11.591], [0.559, 10.085, 10.134], [0.412, -0.002, 11.71], [1.407, 9.018, 9.225], [4.205, 3.391, 14.799], [1.435, 9.415, 7.641], [3.192, 10.084, 5.752], [8.231, 4.339, 5.1], [9.818, 1.197, 11.956], [5.116, 2.912, 7.526], [6.744, 0.899, 8.315], [8.316, 6.736, 9.579], [7.1, 5.345, 5.782], [7.702, 2.66, 6.827], [7.386, 6.855, 8.285], [2.939, 9.005, 9.758], [7.171, 6.848, 5.102], [1.505, 3.88, 9.964], [5.0, 5.739, 9.372], [2.704, 1.635, 11.383], [7.958, 3.17, 11.316], [4.163, 10.052, 9.572], [8.187, 6.913, 11.198], [7.035, 9.629, 10.738], [1.708, 10.411, 6.384], [7.702, 8.119, 7.319], [9.097, 1.572, 5.011], [4.319, 3.698, 13.253], [6.503, 8.148, 15.045], [4.488, 10.1, 7.981], [6.295, 1.896, 7.124], [0.758, 7.546, 9.482], [1.865, 0.526, 12.249], [5.653, 8.899, 5.807], [4.717, 10.113, 6.372], [10.487, 3.394, 6.314], [1.455, 2.464, 10.728], [3.168, 5.749, 11.51], [4.27, 6.51, 10.612], [5.157, 6.042, 23.898], [9.409, 5.75, 19.701], [3.097, 7.824, 19.727], [6.596, 9.545, 22.371], [8.178, 0.768, 19.83], [6.753, 4.255, 18.379], [2.435, 1.986, 15.976], [5.559, 2.588, 18.619], [0.401, 6.238, 18.43], [9.075, 8.265, 14.791], [6.801, 2.551, 20.3], [1.421, 4.327, 18.032], [2.715, 6.044, 23.847], [1.345, 2.544, 22.366], [10.408, 9.544, 23.898], [5.481, 0.795, 22.08], [6.855, 6.113, 20.228], [4.432, 1.545, 15.942], [4.136, 4.189, 17.971], [10.73, 7.794, 22.083], [8.121, 1.799, 16.74], [5.482, 7.793, 22.084], [4.068, 9.55, 19.832], [10.731, 4.295, 22.082], [7.926, 6.858, 16.018], [2.715, 2.544, 23.839], [4.232, 1.137, 17.86], [9.261, 4.292, 23.475], [6.598, 2.544, 22.376], [8.216, 4.181, 19.804], [10.408, 6.043, 23.898], [8.126, 7.8, 19.77], [7.066, 9.473, 20.2], [5.481, 4.292, 22.084], [2.757, 0.791, 21.884], [9.466, 0.895, 17.994], [1.346, 6.044, 22.372], [2.715, 9.547, 23.844], [4.009, 4.291, 23.472], [7.966, 2.546, 23.854], [8.009, 4.289, 21.891], [3.518, 2.518, 12.431], [2.872, 4.295, 19.742], [5.638, 5.915, 18.503], [8.009, 0.799, 21.891], [9.595, 9.822, 19.997], [8.008, 7.793, 21.89], [5.156, 9.543, 23.895], [4.009, 0.792, 23.47], [9.358, 2.54, 20.072], [6.595, 6.042, 22.374], [4.393, 7.584, 17.911], [4.01, 7.792, 23.473], [7.966, 9.547, 23.844], [4.164, 6.005, 19.901], [2.759, 4.295, 21.885], [5.053, 10.519, 14.784], [9.26, 7.793, 23.474], [10.409, 2.542, 23.895], [10.73, 0.793, 22.08], [9.735, 7.924, 18.545], [0.618, 10.31, 14.972], [5.156, 2.541, 23.898], [1.578, 9.402, 20.145], [2.879, 6.077, 15.876], [3.116, 0.759, 19.752], [7.966, 6.045, 23.846], [8.057, 5.243, 15.018], [7.268, 7.181, 17.963], [2.758, 7.793, 21.889], [1.346, 9.544, 22.37], [9.261, 0.793, 23.474], [9.65, 4.351, 15.75], [9.146, 3.496, 17.587], [1.521, 0.878, 18.526], [5.671, 6.079, 16.26], [10.871, 9.639, 18.554], [6.788, 9.841, 14.354], [1.58, 2.738, 20.24], [9.853, 6.172, 16.63], [5.801, 3.696, 12.596], [1.789, 7.683, 18.176], [7.726, 10.538, 15.752], [0.824, 1.913, 14.843], [9.439, 2.283, 15.238], [6.142, 2.421, 16.388], [0.345, 8.599, 14.387], [4.118, 2.556, 20.034], [6.96, 1.106, 18.303], [4.255, 7.312, 16.041], [10.777, 2.504, 18.675], [1.612, 5.997, 20.187], [3.684, 5.171, 12.907], [2.609, 4.129, 16.28]]}, "run_times": ["melt and quench of 2 cells with the learned potential PET-MAD, 64 runs (166 atoms): 2,055 to 4,814 s each on 4 vCPUs (AMD EPYC, Intel Xeon).", "r²SCAN relaxation, 128 runs (166 atoms): 116 to 928 s each on 16 vCPUs (AMD EPYC, Intel Xeon).", "HSE06 single point, 4 runs (166 atoms): 445 to 542 s each on 16 vCPUs (AMD EPYC)."]}